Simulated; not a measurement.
{"formula": "SiC", "crystal": "4H-SiC", "space_group": "P6_3mc", "property": "how much a point defect lowers the lattice thermal conductivity", "of": {"defect": "a vacancy on C's site", "site": "2b (0.3333, 0.6667, 0.4381)", "charge": 2, "unpaired_electrons": 0, "masses_amu": {"C": 12.0}, "1e20_per_cm3_as_percent_of_the_atoms": 0.1}, "series": ["Defects on C's site in 4H-SiC, at a charge of +2, as scatterers of heat", "A vacancy on C's site in 4H-SiC, at 2b (0.3333, 0.6667, 0.4381), at each charge, as a scatterer of heat", "A vacancy on C's site in different crystals, at a charge of +2, as a scatterer of heat"], "method": {"programs": "VASP 6.6.1 for the forces, phono3py 4.13 for three-phonon scattering and the Boltzmann equation, FourPhonon 1.3 for four-phonon scattering, and our own scripts for the sum over the three lowest branches, isotope scattering (by Tamura's formula), relaxations, force constants and T-matrix", "steps": ["The defect was relaxed in r²SCAN from only 3 starting structures, which ended within 0.01 eV of each other, and the lowest was kept, so a lower structure may have been missed. Its charge and spin were chosen to give a closed shell, and we haven't checked that this charge is the stable one at any Fermi level.", "It was relaxed in r²SCAN in supercells of 72 and 256 sites, and from r²SCAN's structure in HSE06 and in PBEsol in 72, each at that method's own lattice constants, in a uniform background charge. Since one k-point can distort a defect in the small supercell, r²SCAN relaxed it there with 3 symmetric ones, and the force that one alone then leaves was taken out of the other two methods' relaxations. Its distances and stretching constants are given for the large supercell in r²SCAN, and for the small one in the other two.", "In each of those, force constants were calculated for the first neighbours of the vacant site, and for any far-moved or spin-bearing atoms and their neighbours, by moves of ±0.02 Å, with symmetry used for equivalent atoms. In r²SCAN's small supercell that was done for the nearest 16 atoms, out to about the second neighbours, and every method takes the outer ones' part from there. HSE06 and PBEsol take the change from the small supercell to the large one from r²SCAN. Further out, to about 8 Å, the change in the force constants comes from the defect's strain and the pure crystal's third-order constants.", "Each phonon's rate of scattering is the T-matrix's, which holds to all orders for one defect in an endless crystal (after Mingo and others, 2010). It's averaged over the defect's orientations, multiplied by the concentration, and added to the phonon's other rates. A rate that is given for a frequency is a weighted mean over the phonons within about 12% of it, each scaled to it as the fourth power (or within about 20% and as the square, for the pure crystal's). So near a sharp resonance it can be far from the rate at that very frequency. Mass and bonds interfere, so their separate parts don't add up to the whole. A resonance here is a frequency at which one scattering channel's phase shift rises through an odd multiple of π/2, where that channel scatters as strongly as it can. It may be sharp or very broad, and is counted only if the shift goes on by at least 0.1π before it falls back. The shifts are found with the crystal's spectrum smoothed over about 0.2% of its highest frequency, so a resonance that needs a sharper feature of that spectrum, such as a flat band's edge, isn't counted. In 200 tests on coarser grids of frequencies and wavevectors, 96% gave the same result within 3%. In the others the lowest resonance moved by up to 60%, or was found on only one grid.", "The pure crystal was relaxed in each method, at 0 K and with no thermal expansion. HSE06's was relaxed in r²SCAN with the hybrid's change in the forces and stress added, as found in a supercell of 72 atoms.", "Its harmonic force constants come from moving each atom by ±0.02 Å, in r²SCAN in a supercell of 256 atoms. HSE06's and PBEsol's are those, plus the method's own difference from r²SCAN in 72 atoms. Each supercell has one k-point, away from Γ, and a cutoff of 420 eV. The dipoles' long-range part has VASP's Born charges in PBEsol, and the electronic permittivity in r²SCAN from our DFT code. It's multiplied by 1.02 in HSE06 and 0.92 in PBEsol, as fitted to their distant force constants.", "Its third- and fourth-order constants were fitted to the forces in small, randomly shaken supercells, in r²SCAN and in PBEsol. HSE06 has no fit of its own. It takes r²SCAN's, with the third order multiplied by 1.03, the ratio of the two methods' cubic forces in one shaken supercell.", "The conductivity is the lattice's alone, with three-phonon, four-phonon and natural isotope scattering, and is a mean over directions unless one is named. Relaxation times were summed over a mesh of 3,703 wavevectors, except in the three lowest branches, which our own script summed over 6,000 distinct ones that crowd towards Γ. There the three- and four-phonon rates are interpolated, with the three-phonon ones near Γ calculated on meshes two and four times as fine. For longer waves than were calculated, both are taken to fall as the square of the frequency. What the full solution of the Boltzmann equation adds to the relaxation times' result was taken from a mesh of 1,125 wavevectors, and the tunnelling between branches was added."], "known_error": "This method missed our pass mark against measurements at 300 K. For 11 impurities that give few free carriers, r²SCAN's added thermal resistivity is typically off by a factor of 1.6, either way, where the mark was 1.5. The worst three are off by 2.5 to 3, and the conductivity itself typically by 22%. Of 21 pairs of their samples that differ clearly, 15 are in the right order. A twelfth impurity gave no result. It's much worse for dopants that give free carriers. For five in Si, 3C-SiC and GaN, the measured added resistivity is typically four times r²SCAN's, and can be far more, probably because the carriers' own scattering is left out. So these values aren't those of a crystal with that many free carriers. The change in the force constants is cut off beyond the nearest atoms, in every method alike. Against r²SCAN's own forces for a frozen sound wave, on ten dopants, that put the bonds' part of the scattering off by about 10% in the middle of the acoustic band, and by a typical factor of 1.5 (2.7 at worst) at the lowest frequencies tested, either way. Against published calculations of 12 defects, r²SCAN's added resistivity is within 40% for nine. For three shallow dopants it's about two to four times smaller than theirs, which we haven't explained."}, "results": {"r²SCAN": {"mean_conductivity_at_300_K_without_free_carriers_W_per_m_K": {"pure": 412, "1e17 per cm³": 410, "1e18 per cm³": 397, "1e19 per cm³": 322, "1e20 per cm³": 173, "1e21 per cm³": 64.0}, "defects_per_cm3_that_lower_it_by": {"a tenth": 3.3e+18, "half": 6e+19}, "with_1e20_defects_per_cm3": {"fall_at_300_K_percent": 58, "added_thermal_resistivity_at_300_K_m_K_per_kW": 3.3, "other_conductivities_W_per_m_K": {"across c, at 300 K": {"pure": 438, "with_defects": 178}, "along c, at 300 K": {"pure": 360, "with_defects": 165}, "at 200 K": {"pure": 898, "with_defects": 289}, "at 400 K": {"pure": 260, "with_defects": 128}, "at 600 K": {"pure": 150, "with_defects": 87.8}, "with boundaries that limit free paths to 20 nm, at 300 K": {"pure": 32.1, "with_defects": 24.3}, "with boundaries that limit free paths to 100 nm, at 300 K": {"pure": 93.8, "with_defects": 49.0}, "with boundaries that limit free paths to 1000 nm, at 300 K": {"pure": 233, "with_defects": 85.0}}, "below_which_half_of_the_heat_is_carried_by_relaxation_times_at_300_K": {"frequency_THz": {"pure": 5.1}, "free_path_nm": {"pure": 700}}, "mean_scattering_rates_of_phonons_at_300_K_per_ns": {"2 THz": {"by_the_defects": 0.48, "in_the_pure_crystal": 1.9}, "3 THz": {"by_the_defects": 3.1, "in_the_pure_crystal": 6.6}, "4 THz": {"by_the_defects": 17, "in_the_pure_crystal": 6.6}, "6 THz": {"by_the_defects": 350, "in_the_pure_crystal": 22}, "8 THz": {"by_the_defects": 110, "in_the_pure_crystal": 30}, "12 THz": {"by_the_defects": 98, "in_the_pure_crystal": 100}}}, "lowest_resonance": {"frequency_THz": 5.8}, "the_neighbours_of_the_empty_site": [{"to": "3 Si", "distance_Å": 2.0}, {"to": "1 Si", "distance_Å": 2.04}], "C's_neighbours_in_the_pure_crystal": [{"to": "3 Si", "distance_Å": 1.88, "stretching_constant_eV_per_Å2": 10.3}, {"to": "1 Si", "distance_Å": 1.89, "stretching_constant_eV_per_Å2": 9.6}]}, "HSE06": {"mean_conductivity_at_300_K_without_free_carriers_W_per_m_K": {"pure": 454, "1e17 per cm³": 451, "1e18 per cm³": 433, "1e19 per cm³": 344, "1e20 per cm³": 182, "1e21 per cm³": 66.2}, "defects_per_cm3_that_lower_it_by": {"a tenth": 2.7e+18, "half": 5.2e+19}, "with_1e20_defects_per_cm3": {"fall_at_300_K_percent": 60, "added_thermal_resistivity_at_300_K_m_K_per_kW": 3.3, "other_conductivities_W_per_m_K": {"across c, at 300 K": {"pure": 482, "with_defects": 186}, "along c, at 300 K": {"pure": 396, "with_defects": 172}, "at 200 K": {"pure": 973, "with_defects": 297}, "at 400 K": {"pure": 287, "with_defects": 135}, "at 600 K": {"pure": 165, "with_defects": 93.0}, "with boundaries that limit free paths to 20 nm, at 300 K": {"pure": 33.0, "with_defects": 25.0}, "with boundaries that limit free paths to 100 nm, at 300 K": {"pure": 98.2, "with_defects": 50.9}, "with boundaries that limit free paths to 1000 nm, at 300 K": {"pure": 251, "with_defects": 87.9}}, "below_which_half_of_the_heat_is_carried_by_relaxation_times_at_300_K": {"frequency_THz": {"pure": 5.1}, "free_path_nm": {"pure": 820}}, "mean_scattering_rates_of_phonons_at_300_K_per_ns": {"2 THz": {"by_the_defects": 0.49, "in_the_pure_crystal": 1.8}, "3 THz": {"by_the_defects": 3.3, "in_the_pure_crystal": 6.0}, "4 THz": {"by_the_defects": 19, "in_the_pure_crystal": 5.9}, "6 THz": {"by_the_defects": 320, "in_the_pure_crystal": 20}, "8 THz": {"by_the_defects": 100, "in_the_pure_crystal": 30}, "12 THz": {"by_the_defects": 99, "in_the_pure_crystal": 91}}}, "lowest_resonance": {"frequency_THz": 5.5}, "the_neighbours_of_the_empty_site": [{"to": "3 Si", "distance_Å": 1.99}, {"to": "1 Si", "distance_Å": 2.04}], "C's_neighbours_in_the_pure_crystal": [{"to": "3 Si", "distance_Å": 1.88, "stretching_constant_eV_per_Å2": 10.8}, {"to": "1 Si", "distance_Å": 1.89, "stretching_constant_eV_per_Å2": 10.1}]}, "PBEsol": {"mean_conductivity_at_300_K_without_free_carriers_W_per_m_K": {"pure": 415, "1e17 per cm³": 413, "1e18 per cm³": 396, "1e19 per cm³": 314, "1e20 per cm³": 165, "1e21 per cm³": 60.8}, "defects_per_cm3_that_lower_it_by": {"a tenth": 2.7e+18, "half": 5.2e+19}, "with_1e20_defects_per_cm3": {"fall_at_300_K_percent": 60, "added_thermal_resistivity_at_300_K_m_K_per_kW": 3.6, "other_conductivities_W_per_m_K": {"across c, at 300 K": {"pure": 440, "with_defects": 169}, "along c, at 300 K": {"pure": 363, "with_defects": 158}, "at 200 K": {"pure": 888, "with_defects": 270}, "at 400 K": {"pure": 262, "with_defects": 122}, "at 600 K": {"pure": 151, "with_defects": 84.6}, "with boundaries that limit free paths to 20 nm, at 300 K": {"pure": 31.6, "with_defects": 23.8}, "with boundaries that limit free paths to 100 nm, at 300 K": {"pure": 92.0, "with_defects": 47.6}, "with boundaries that limit free paths to 1000 nm, at 300 K": {"pure": 230, "with_defects": 82.0}}, "below_which_half_of_the_heat_is_carried_by_relaxation_times_at_300_K": {"frequency_THz": {"pure": 4.9}, "free_path_nm": {"pure": 850}}, "mean_scattering_rates_of_phonons_at_300_K_per_ns": {"2 THz": {"by_the_defects": 0.59, "in_the_pure_crystal": 2.2}, "3 THz": {"by_the_defects": 3.9, "in_the_pure_crystal": 6.0}, "4 THz": {"by_the_defects": 23, "in_the_pure_crystal": 5.8}, "6 THz": {"by_the_defects": 260, "in_the_pure_crystal": 23}, "8 THz": {"by_the_defects": 110, "in_the_pure_crystal": 35}, "12 THz": {"by_the_defects": 98, "in_the_pure_crystal": 100}}}, "lowest_resonance": {"frequency_THz": 5.5}, "the_neighbours_of_the_empty_site": [{"to": "3 Si", "distance_Å": 1.99}, {"to": "1 Si", "distance_Å": 2.03}], "C's_neighbours_in_the_pure_crystal": [{"to": "3 Si", "distance_Å": 1.88, "stretching_constant_eV_per_Å2": 10.4}, {"to": "1 Si", "distance_Å": 1.9, "stretching_constant_eV_per_Å2": 9.7}]}}, "agreement": "At 300 K, 1e20 of these defects per cm³ lower the mean conductivity by 58% in r²SCAN, 60% in HSE06 and 60% in PBEsol. So the methods agree closely on the added resistivity, whose largest value is 1.10 times the smallest. The lowest resonance is at 5.8 THz in r²SCAN, 5.5 THz in HSE06 and 5.5 THz in PBEsol.", "structure": {"host": {"cell_in_Å": {"r²SCAN": {"a": 3.076, "c": 10.071}, "HSE06": {"a": 3.069, "c": 10.048}, "PBEsol": {"a": 3.079, "c": 10.08}}, "sites_in_r²SCAN": [["Si", "2a", 0.0, 0.0, 0.0], ["Si", "2b", 0.3333, 0.6667, 0.25], ["C", "2a", 0.0, 0.0, 0.1874], ["C", "2b", 0.3333, 0.6667, 0.4381]], "starting_structure": "a calculated one from the Alexandria database"}, "nearby_atoms_in_r²SCAN_in_Å_from_the_empty_site_with_x_along_a_and_y_in_the_plane_of_a_and_b": [["Si", 0.0, -1.89, 0.67], ["Si", -1.63, 0.94, 0.67], ["Si", 1.63, 0.94, 0.66], ["Si", 0.0, 0.0, -2.04], ["C", 0.0, -1.76, 2.51], ["C", -1.52, 0.88, 2.51], ["C", -3.06, -0.01, -0.01], ["C", -1.54, -2.65, -0.01], ["C", -1.52, 2.66, -0.01], ["C", 1.54, -2.65, -0.01], ["C", 3.07, -0.01, -0.01], ["C", 1.53, 0.88, 2.51], ["C", 1.52, 2.66, -0.01], ["C", 0.0, -1.78, -2.51], ["C", -1.54, 0.89, -2.51], ["C", 1.54, 0.89, -2.51]]}, "notes": {"on all the methods": ["These values are for this defect alone, spread at random, with no clusters or precipitates. The higher concentrations may be far more than the crystal can dissolve.", "A charged defect comes with free carriers or with other defects that balance its charge, and their own scattering is left out, as is any heat that carriers conduct. For a shallow dopant, the free carriers can scatter more than the dopant does.", "The charge's pull on the ions is included only within the supercell. In 16 tests in r²SCAN, carrying it on to 11 Å by Coulomb's law typically raised the added resistivity by about 10% (from −4 to +21%), so it's probably a little low here, unless other charges screen that pull. The rates at the lowest frequencies typically rose by half, and at most nearly threefold, while some others fell. In 56 more tests it moved the lowest resonance by over 10% in about a tenth, and at most by a factor of two.", "Spin–orbit coupling is left out.", "In r²SCAN, the added resistivity at 1e20 per cm³ changes by 2.9% without the finest mesh of wavevectors, by relaxation times, and by 1.7% if the second neighbours' own force constants come from the strain alone.", "In the small supercell, one k-point leaves a force of up to 0.21 eV/Å in r²SCAN on the structure that was relaxed with several. So the defect feels its periodic images strongly there, and the other methods' differences from r²SCAN are less sure.", "The pure crystal's own force constants and scattering rates were calculated once beforehand, in 392 core-hours, which the runs below leave out.", "VASP prints its BRMIX warning once in a charged cell's first, rough run, since that starts from neutral atoms' density. That one is harmless."]}, "run_times": ["r²SCAN relaxation in VASP, 4 runs (71 to 255 atoms): 325 to 1,245 s each on 32 vCPUs (AMD EPYC, Intel Xeon).", "r²SCAN relaxation in VASP (71 atoms): 48 s on 16 vCPUs (Intel Xeon).", "r²SCAN force constants in VASP (71 atoms): 763 s on 16 vCPUs (Intel Xeon).", "the change in the force constants, and the supercell's stability, 4 runs: 1 to 3 s each on 4 vCPUs (AMD EPYC).", "r²SCAN force constants in VASP, 2 runs (255 atoms): 1,189 to 2,076 s each on 32 vCPUs (AMD EPYC, Intel Xeon).", "the change in the force constants, matched between the supercells, 3 runs: 1 to 2 s each on 4 vCPUs (Intel Xeon).", "the T-matrix, and the Boltzmann equation in phono3py, 3 runs: 220 to 424 s each on 16 vCPUs (AMD EPYC, Intel Xeon).", "the scattering's phase shifts, for any resonances, 3 runs: 62 to 98 s each on 16 vCPUs (Intel Xeon).", "HSE06 relaxation in VASP (71 atoms): 562 s on 16 vCPUs (AMD EPYC).", "HSE06 force constants in VASP (71 atoms): 700 s on 16 vCPUs (AMD EPYC).", "PBEsol relaxation in VASP (71 atoms): 232 s on 16 vCPUs (AMD EPYC).", "PBEsol force constants in VASP (71 atoms): 235 s on 16 vCPUs (AMD EPYC)."]}